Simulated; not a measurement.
{"formula": "V0.25Cr0.75O2", "space_group": "Pmma", "property": "random alloy", "of": {"alloy": "V1-xCrxO2", "x": 0.75}, "method": {"name": "r²SCAN+U (U = 1 eV on Cr and 1 eV on V) on a special quasirandom cell of 48 atoms, at 0 K and without the entropy of mixing", "program": "The DFT code, and icet 4.0 for the arrangement", "known_error": "We have no test on such alloys, and in our tests on eight alloys of two metals, the mixing energy missed the measured or fitted one by 17 meV per atom on average, and by 48 in Cu–Au."}, "notes": ["r²SCAN+U can choose the wrong magnetic order for an end member, or give one to a crystal that really has none.", "The cell holds only 4 V atoms, so it is a rough stand-in for a random alloy.", "The distances are means over each shared site's 6 nearest atoms in the structure that is given, and leave out any bond that the cell has formed since.", "V is spread evenly over 2 kinds of site, though real atoms may prefer one.", "The formation energy is relative to Cr's fitted energy, V's fitted energy and O₂'s fitted energy."], "caution": "Some of these results are doubtful; see the notes after them.", "values": {"mixing_energy_meV_per_atom": -21.7, "interaction_parameter_eV_per_shared_site": -0.347, "formation_energy_eV_per_atom": -2.194, "net_spin_moment_μB_per_atom": 0.58, "mean_sizes_of_spin_moments_in_atomic_spheres_μB": {"Cr": 2.04, "V": 0.31, "O": 0.11}, "density_g_per_cm3": 4.81, "volume_Å3_per_atom": 9.63, "volume_above_vegards_law_percent": 0.6, "mean_lengths_of_the_given_structures_bonds_Å": {"V–O": 1.88, "Cr–O": 1.92}}, "structure": {"cell": {"a": 6.316, "b": 2.901, "c": 6.31}, "sites": [[{"V": 0.25, "Cr": 0.75}, "2e", 0.25, 0, 0.2463], [{"V": 0.25, "Cr": 0.75}, "2f", 0.25, 0.5, 0.7476], ["O", "2e", 0.25, 0, 0.5535], ["O", "2e", 0.25, 0, 0.9462], ["O", "4j", 0.0538, 0.5, 0.2493]], "relaxed_in": "r²SCAN+U", "starting_structure": "one between the relaxed VO2 and CrO2, both begun in the structure of VO2, which is a calculated one from the Materials Project"}, "ground_state": {"method": "r²SCAN+U", "program": "dft", "energy_above_hull_meV_per_atom": 28}, "notes_on_the_results": {"notes": ["The cell didn't keep the structure that is given, since the atoms of one kind of site moved 0.10 Å together, so its values are those of a distorted form.", "The cell has no gap in r²SCAN+U, so HSE06 wasn't run.", "Among measured and predicted phases the hull is of CrO2 (P4_2/mnm) and CrVO4 (Cmcm), and lies 50 meV per atom below the end members in this structure, from which the mixing energy is taken.", "The mixing energy takes the end members on the cell's own k-points, and would be −21.7 meV per atom with them on their usual meshes. In our tests on small cells of metals, the k-points left errors of up to 4 meV per atom in the mixing energy.", "The cell's spins were started in the ferromagnetic order that was found for CrO2, but any on V as they lie in VO2, with its ions' orbitals filled as in the end members. No other start was tried, so a lower state may exist, and a real alloy's spins may be disordered. The mixing energy is taken from each end member's own lowest state, which for VO2 is ferromagnetic.", "The cell comes out as a metal with its U, which suits insulators: a U favours moments, and an order of charges or orbitals that would open a gap can be missed.", "A U can give moments to a compound with one d electron that really has none, as it does the metal SrVO₃, and VO₂, whose ions really pair. An end member here has similarly small moments, so the alloy's values may share that doubt.", "The structure is the supercell's average, in VO2's symmetry, and the atoms lie up to 0.16 Å from its sites. A learned potential took the relaxation's first steps, and DFT finished it.", "Another structure of this formula, one from the Materials Project in space group P1 but 19% larger in volume, lies 185 meV per atom above the crystal."]}, "run_times": {"this_property": ["r²SCAN+U single point, 22 runs: from 5 s (6 atoms, 300 k-points, light settings) to 25 s (24 atoms, 100 k-points, spin-polarised, light settings) on 4 vCPUs (AMD EPYC), summing to 4.5 min.", "r²SCAN+U single point, 8 runs (spin-polarised): from 6 s (24 atoms, 80 k-points, light settings) to 46 s (24 atoms, 420 k-points) on 16 vCPUs (AMD EPYC), summing to 2.2 min.", "r²SCAN+U search for the lowest filling of the orbitals, 5 runs (spin-polarised, light settings): from 15 s (6 atoms, 54 k-points) to 34 s (24 atoms, 18 k-points) on 4 vCPUs (AMD EPYC), summing to 2.0 min.", "r²SCAN+U relaxation, 3 runs (6 atoms): from 10 s (300 k-points, 8 steps) to 14 s (648 k-points, 5 steps) on 4 vCPUs (AMD EPYC), summing to 38 s.", "r²SCAN+U relaxation, 3 runs (spin-polarised): from 14 s (12 atoms, 160 k-points, 6 steps) to 42 s (24 atoms, 256 k-points, 8 steps) on 16 vCPUs (AMD EPYC), summing to 72 s.", "r²SCAN+U single point with band energies, 2 runs (12 atoms, 330 k-points, spin-polarised): 9 s (bands at 34 k-points) and 12 s (bands at 197 k-points) on 16 vCPUs (AMD EPYC).", "r²SCAN+U single point with band energies (12 atoms, 330 k-points, bands at 7 k-points, spin-polarised): 27 s on 4 vCPUs (AMD EPYC).", "The learned potential PET-OMat, first guess at the structure, which DFT may not use (24 atoms): 9 s on 4 vCPUs (AMD EPYC).", "r²SCAN+U single point, 20 runs: from 12 s (24 atoms, 112 k-points, light settings) to 47 s (24 atoms, 40 k-points, spin-polarised) on 4 vCPUs (AMD EPYC), summing to 9.2 min.", "r²SCAN+U single point, 43 runs (spin-polarised): from 8 s (24 atoms, 128 k-points, light settings) to 5.5 min (48 atoms, 210 k-points) on 16 vCPUs, summing to 21 min.", "r²SCAN+U relaxation, 15 runs (spin-polarised): from 22 s (24 atoms, 80 k-points, 6 steps) to 6.2 min (48 atoms, 120 k-points, 7 steps) on 16 vCPUs (AMD EPYC), summing to 25 min.", "r²SCAN+U single point with band energies (6 atoms, 1,584 k-points, bands at 563 k-points, spin-polarised): 13 s on 16 vCPUs (AMD EPYC).", "r²SCAN+U single point with band energies (6 atoms, 1,584 k-points, bands at 10 k-points, spin-polarised): 24 s on 4 vCPUs (AMD EPYC).", "The learned potential PET-OMat, relaxations of the shaken end members, with the choice of their supercell (48 atoms): 30 s on 4 vCPUs (AMD EPYC).", "icet and the learned potential PET-OMat, search for a special quasirandom structure, and its relaxation to start DFT from (48 atoms): 29 s on 4 vCPUs (AMD EPYC).", "Together these used 15 vCPU-hours.", "Its runs, timed or not, include those on its pure end members."]}}